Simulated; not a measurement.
{"material": "amorphous In₁₁Sn₇S₈₂", "nominal_atomic_percent": {"In": 11.0, "S": 82.0, "Sn": 7.0}, "how_its_cells_were_made": "A learned potential (a NEP) cooled 6 melts of about 100 atoms (starting temperature 1200 K) at 0.7 K/ps, under 0.3 GPa, and another, PET-MAD, annealed them. VASP, in r²SCAN+rVV10 without spin, then relaxed each glass's atoms and volume at 0 K. The melts were cooled under a load, which was chosen to bring six trial glasses near their measured densities. So fast a quench leaves more disorder than a real glass has, and the composition may really crystallise or unmix.", "cells": 6, "density": {"method": "The volume that VASP's r²SCAN+rVV10 gave after the learned potential's quench.", "known_error": "It was about 4% under the measured density in 32 chalcogenide glasses and films.", "g_per_cm3": 3.06}, "thermal_conductivity": {"method": "Calculated by the harmonic theory of Allen and Feldman, in r²SCAN+rVV10 without spin, by our plane-wave PAW DFT code. That relaxed each cell's atoms again at its volume, to 0.003 eV/Å, and found its force constants by perturbation theory, at 300 eV and Γ. They were interpolated to 4×4×4 wavevectors, with the long-ranged forces of the Born charges. Those forces are left out in cells 1, 2 and 6, where the filled and empty levels at that k-point, which may be a defect's, lie within 0.5 eV, and the levels there are smeared by 0.05 eV. A mode's diffusivity sums its couplings to the others by the heat flux, and we gave that sum's delta function a Gaussian's standard deviation of 0.6 to 0.66 meV, which is four spacings of the lower half of the modes. The modes have Bose–Einstein statistics, and the structure is frozen at every temperature. Anharmonicity, the long free paths of sound waves, any electrons' heat and a film's interfaces are left out.", "known_error": "It usually reads low, and it failed its check on changes. For about 35 chalcogenide glasses and films at room temperature, it gave a median of about 0.75 of the measured value, and 0.6 to 1.15 for eight in ten. Most bulk selenides read about 0.7, as did Ge₂Sb₂Te₅, the best-measured film, while one laboratory's films and two Te-rich glasses mostly read high. It followed the changes among bulk Ge–Ga–Se glasses, but among like tellurides it did worse than assuming none. Other temperatures are unchecked, and many such glasses soften or crystallise below 600 K.", "numerical_tests": "In tests on about ten chalcogenide cells, another k-point moved the value at 300 K by up to 4%, and the recommended 500 eV by about 1% at most. Leaving out the Born charges' forces lowered it by 2 to 6%. VASP's force constants, with our own sum, gave 7% more in one cell. Twice the atoms moved GeSe₂'s by −1 ± 3%.", "cautions": ["Some of these results are doubtful; see the notes after them."], "at_300_k_w_per_m_k": 0.194, "its_standard_error_over_the_cells": 0.007, "by_cell_at_300_k_w_per_m_k": {"1": 0.173, "2": 0.19, "3": 0.214, "4": 0.21, "5": 0.195, "6": 0.18}, "thermal_diffusivity_at_300_k_mm2_per_s": 0.134, "by_temperature_w_per_m_k": {"100 K": 0.161, "150 K": 0.179, "200 K": 0.187, "250 K": 0.191, "300 K": 0.194, "400 K": 0.196, "500 K": 0.198, "600 K": 0.198}, "notes_on_the_results": {"cautions": ["In cell 2, some interpolated modes away from Γ are imaginary, and are left out."]}}, "minimum_thermal_conductivity": {"method": "Cahill and Pohl's formula, for comparison, with the speeds of sound from Voigt's averages of VASP's r²SCAN+rVV10 elastic constants. For those a learned potential proposed how the ions follow a strain.", "known_error": "It reads high. For about 35 chalcogenides, the value at 300 K was a median 1.3 times the measured one, and 1.1 to 2.1 for eight in ten. Such cells' Young's moduli average about 14% under the measured ones, so the speeds are probably a little low.", "longitudinal_and_transverse_speeds_km_per_s": [2.93, 1.59], "at_300_k_w_per_m_k": 0.38, "at_high_temperature_w_per_m_k": 0.39}, "thermodynamics": {"method": "Our harmonic sums over the same r²SCAN+rVV10 modes of our DFT code, at constant volume.", "known_error": "They weren't checked against measurements. They leave out anharmonicity, expansion, the glass transition and the configurational entropy.", "heat_capacity_j_per_g_k": {"100 K": 0.289, "150 K": 0.371, "200 K": 0.422, "250 K": 0.453, "300 K": 0.472, "400 K": 0.495, "500 K": 0.506, "600 K": 0.513}, "vibrational_entropy_at_300_k_j_per_k_and_mole_of_atoms": 32.9, "zero_point_energy_mev_per_atom": 39.4}, "vibrations": {"method": "Our sums over the same harmonic r²SCAN+rVV10 modes and Allen–Feldman diffusivities of our DFT code, with the cells pooled. A participation ratio is 1 where all atoms share a mode's energy equally.", "known_error": "They weren't checked against measurements. In four cells of various glasses, VASP's wavenumbers agreed within about 5 cm⁻¹ (root mean square). So small a cell describes the lowest band poorly, and overstates a localised mode's participation ratio.", "columns": ["per cent of the modes", "their mean diffusivity in mm²/s", "per cent of the conductivity at 300 K", "their mean participation ratio at Γ", "per cent of the infrared intensity at Γ, by the Born charges of cells 3, 4 and 5"], "by_wavenumber_per_cm": {"0 to 50": [9.5, 0.392, 30.9, 0.37, 1.5], "50 to 100": [19.6, 0.213, 34.5, 0.39, 4.4], "100 to 150": [13.3, 0.137, 14.8, 0.33, 7.0], "150 to 200": [8.9, 0.072, 5.1, 0.21, 12.4], "200 to 250": [11.8, 0.077, 6.9, 0.22, 28.0], "250 to 300": [12.2, 0.062, 5.5, 0.17, 24.1], "300 to 350": [7.9, 0.034, 1.9, 0.1, 12.3], "350 to 400": [3.1, 0.006, 0.1, 0.05, 2.1], "400 to 450": [3.7, 0.003, 0.1, 0.05, 2.4], "450 to 500": [6.8, 0.004, 0.2, 0.05, 3.6], "500 to 550": [2.8, 0.003, 0.0, 0.04, 1.6], "550 to 600": [0.4, 0.001, 0.0, 0.02, 0.6], "600 to 650": [0.1, 0.0, 0.0, 0.02, 0.0]}}, "dielectric_response": {"method": "Perturbation theory in r²SCAN+rVV10 by our DFT code, on one shifted k-point, with the ions' part from the harmonic modes at Γ. One soft mode can dominate that part in a cell, so these are medians over cells 3, 4 and 5.", "known_error": "These weren't checked against measurements, and defect levels in a quenched cell's gap can inflate them. In 99 chalcogenide cells the electronic constant was a median 6% above that of a method in VASP, and the static one 9%.", "electronic_dielectric_constant": 6.31, "static_dielectric_constant": 10.8, "mean_born_charges_e": {"In": 3.07, "S": -0.68, "Sn": 3.32}}, "run_times": ["r²SCAN+rVV10 relaxation, perturbation theory and Allen–Feldman sums in our DFT code, 3 runs (97 to 104 atoms): 447 to 514 s each on 16 vCPUs (AMD EPYC).", "r²SCAN+rVV10 relaxation, perturbation theory with a field and Allen–Feldman sums in our DFT code, 3 runs (97 to 103 atoms): 448 to 725 s each on 16 vCPUs (AMD EPYC)."]}